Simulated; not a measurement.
{"material": "amorphous Si₅₂Al₃₅Y₁₃ oxynitride with 15% N", "nominal_atomic_percent": {"Al": 13.27, "N": 9.31, "O": 52.77, "Si": 19.72, "Y": 4.93}, "how_its_cells_were_made": "The learned potential PET-MAD-S 1.6 cooled 6 melts of about 102 atoms (starting temperature 3800 to 4300 K) at 83 to 94 K/ps, with its pressure corrected to DFT's, to 45% of their starting temperature, and then to 300 K in a few ps. VASP, in r²SCAN+rVV10 without spin, then relaxed each glass's atoms and volume at 0 K. Springs kept the hot anions from pairing. So fast a quench leaves more disorder than a real glass has, and the composition may really crystallise or unmix.", "cells": 6, "density": {"method": "The volume that VASP's r²SCAN+rVV10 gave after the learned potential's quench.", "known_error": "It was 4% from the measured density (root mean square) in 45 oxide glasses and dense films.", "g_per_cm3": 3.13}, "thermal_conductivity": {"method": "Calculated by the harmonic theory of Allen and Feldman, in r²SCAN+rVV10 without spin, by our plane-wave PAW DFT code. That relaxed each cell's atoms again at its volume, to 0.003 eV/Å, and found its force constants by perturbation theory, at 500 eV and Γ. They were interpolated to 4×4×4 wavevectors, with the long-ranged forces of the Born charges. A mode's diffusivity sums its couplings to the others by the heat flux, and we gave that sum's delta function a Gaussian's standard deviation of 1.4 to 1.5 meV, which is four spacings of the lower half of the modes. The modes have Bose–Einstein statistics, and the structure is frozen at every temperature. Anharmonicity, the long free paths of sound waves, any electrons' heat and a film's interfaces are left out.", "known_error": "It usually reads low, and it failed its check on films. For about 55 bulk oxide glasses at room temperature, it gave a median 0.8 of the measured value, and 0.65 to 1.1 for eight in ten. About a quarter of those were measured as diffusivities, which we multiplied by our own heat capacities. For 19 oxide and nitride films the median was 0.8 too, but that range was 0.5 to 1.6, and it predicted the changes between one laboratory's films no better than assuming none. In–Zn and In–Ga–Zn oxides read 0.45 to 0.75, and no oxide of Hf or Zr could be checked. Other temperatures are nearly unchecked, and the cold values can be much lower still, as Si₃N₄'s was at 100 K.", "numerical_tests": "In tests on three to fourteen oxide cells each, other k-points, a higher cutoff or HSE06 moved the value at 300 K by under 2%. Twice the atoms moved Al₂O₃'s by 2%, and SiO₂'s by −1 ± 8%. VASP's force constants, with our own sum, agreed within 3% in two cells.", "cautions": ["Some of these results are doubtful; see the notes after them."], "at_300_k_w_per_m_k": 1.0, "its_standard_error_over_the_cells": 0.009, "by_cell_at_300_k_w_per_m_k": {"1": 1.01, "2": 1.02, "3": 0.972, "4": 1.02, "5": 0.978, "6": 1.02}, "thermal_diffusivity_at_300_k_mm2_per_s": 0.478, "by_temperature_w_per_m_k": {"100 K": 0.449, "150 K": 0.659, "200 K": 0.811, "250 K": 0.922, "300 K": 1.0, "400 K": 1.11, "500 K": 1.18, "600 K": 1.22}, "notes_on_the_results": {"cautions": ["In cell 4, some interpolated modes away from Γ are imaginary, and are left out."]}}, "minimum_thermal_conductivity": {"method": "Cahill and Pohl's formula, for comparison, with the speeds of sound from Voigt's averages of VASP's r²SCAN+rVV10 elastic constants. For those a learned potential proposed how the ions follow a strain.", "known_error": "For about 75 oxides and nitrides, the value at 300 K was a median 1.0 times the measured one, and 0.7 to 1.6 for eight in ten. Such cells' Young's moduli average about a fifth under the measured ones, so the speeds are probably a tenth low.", "longitudinal_and_transverse_speeds_km_per_s": [6.69, 3.76], "at_300_k_w_per_m_k": 1.2, "at_high_temperature_w_per_m_k": 1.5}, "thermodynamics": {"method": "Our harmonic sums over the same r²SCAN+rVV10 modes of our DFT code, at constant volume.", "known_error": "They weren't checked against measurements. They leave out anharmonicity, expansion, the glass transition and the configurational entropy.", "heat_capacity_j_per_g_k": {"100 K": 0.224, "150 K": 0.367, "200 K": 0.489, "250 K": 0.59, "300 K": 0.672, "400 K": 0.792, "500 K": 0.869, "600 K": 0.92}, "vibrational_entropy_at_300_k_j_per_k_and_mole_of_atoms": 14.1, "zero_point_energy_mev_per_atom": 95.7}, "vibrations": {"method": "Our sums over the same harmonic r²SCAN+rVV10 modes and Allen–Feldman diffusivities of our DFT code, with the cells pooled. A participation ratio is 1 where all atoms share a mode's energy equally.", "known_error": "They weren't checked against measurements. In four cells of various glasses, VASP's wavenumbers agreed within about 5 cm⁻¹ (root mean square). So small a cell describes the lowest band poorly, and overstates a localised mode's participation ratio.", "columns": ["per cent of the modes", "their mean diffusivity in mm²/s", "per cent of the conductivity at 300 K", "their mean participation ratio at Γ", "per cent of the infrared intensity at Γ, by the Born charges of every cell"], "by_wavenumber_per_cm": {"0 to 100": [4.1, 0.951, 12.8, 0.25, 0.5], "100 to 200": [12.7, 0.641, 26.0, 0.38, 2.1], "200 to 300": [13.6, 0.536, 21.6, 0.46, 3.7], "300 to 400": [13.5, 0.455, 16.4, 0.46, 6.6], "400 to 500": [11.8, 0.375, 10.2, 0.45, 9.8], "500 to 600": [8.7, 0.327, 5.6, 0.39, 7.6], "600 to 700": [7.3, 0.269, 3.1, 0.3, 7.8], "700 to 800": [6.5, 0.192, 1.6, 0.23, 10.3], "800 to 900": [6.1, 0.159, 0.9, 0.16, 15.2], "900 to 1000": [6.3, 0.165, 0.8, 0.14, 14.9], "1000 to 1100": [5.7, 0.231, 0.7, 0.14, 13.6], "1100 to 1200": [3.2, 0.199, 0.3, 0.07, 6.8], "1200 to 1300": [0.4, 0.117, 0.0, 0.03, 0.8], "1300 to 1400": [0.1, 0.026, 0.0, 0.02, 0.2]}}, "dielectric_response": {"method": "Perturbation theory in r²SCAN+rVV10 by our DFT code, on a shifted 2×2×2 mesh, with the ions' part from the harmonic modes at Γ. One soft mode can dominate that part in a cell, so these are medians over every cell.", "known_error": "These weren't themselves checked against measurements. In 356 oxide cells both constants were a median 2% above those of a method in VASP, whose static constant erred by about 25% against measured oxides. That one was 1.6 to 1.8 times too high for five of nine films with much La or Zr, and only 0.4 to 0.6 of the four highest measured constants, those of Nb₂O₅, SrTa₂O₆, LaLuO₃ and a bismuth borate.", "electronic_dielectric_constant": 2.89, "static_dielectric_constant": 8.21, "mean_born_charges_e": {"Al": 2.78, "N": -2.15, "O": -1.85, "Si": 3.19, "Y": 3.62}}, "run_times": ["r²SCAN+rVV10 relaxation, perturbation theory with a field and Allen–Feldman sums in our DFT code, 6 runs (100 to 103 atoms): 407 to 493 s each on 16 vCPUs (AMD EPYC)."]}